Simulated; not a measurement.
{"formula": "PdPb2", "space_group": "I4/mcm", "property": "relaxed structure and ground state", "method": {"name": "PBEsol", "program": "dft", "in_general": "The crystal is relaxed with density functional theory in a plane-wave PAW code, using PBEsol, a GGA functional, with spin. DFT starts from a learned potential's guess (PET-MAD or PET-OMat) where that lies near the starting structure, and from the starting structure too where the guess goes far. A few collinear magnetic orders are tried wherever a moment survives, and the relaxation keeps the starting symmetry unless such an order lowers it. All this is at 0 K, for perfectly ordered crystals, without zero-point energy, spin–orbit coupling, a Hubbard U or long-range dispersion forces."}, "values": {"volume_Å3_per_atom": 22.91, "density_g_per_cm3": 12.58, "formation_energy_eV_per_atom": -0.209, "band_gap_eV": 0.0, "magnetic_order": "none"}, "structure": {"cell": {"a": 6.874, "c": 5.819}, "sites": [["Pd", "4a", 0, 0, 0.25], ["Pb", "8h", 0.1631, 0.6631, 0]], "relaxed_in": "PBEsol", "starting_structure": "a measured one from the Crystallography Open Database", "before_relaxation": {"space_group": "I4/mcm", "cell": {"a": 6.865, "c": 5.844}, "sites": [["Pd", "4a", 0, 0, 0.25], ["Pb", "8h", 0.1636, 0.6636, 0]]}}, "measured": ["Measured at an unlisted temperature: a = 6.865 Å and c = 5.844 Å (Havinga et al., Journal of the Less-Common Metals 27, 169, 1972; COD 1524520). The relaxed volume is 0.2% smaller. In the measured cell, the relaxed fractional coordinates put every atom within 0.01 Å of its measured place."], "notes_on_the_results": {"notes": ["Relaxed PdPb₂: space group I4/mcm, 6 atoms in the primitive cell, 22.91 Å³ per atom, 12.58 g/cm³", "Neighbours: Pd has 2 Pd at 2.91 Å and 8 Pb at 2.96 Å. Pb has 4 Pd at 2.96 Å and 11 Pb at 3.17 to 3.67 Å.", "Formation energy: −0.209 eV per atom, from fcc Pd (space group Fm-3m) and fcc Pb (space group Fm-3m).", "Magnetism: no moments. No lower state came from starting with parallel or opposed spins.", "Band gap (PBEsol): none, so it is a metal. The density of states at the Fermi level, averaged over about 0.1 eV, is 0.50 per eV per atom."]}, "run_times": {"this_calculation": ["PBEsol single point, 10 runs: from 3 s (6 atoms, 256 k-points, light settings) to 24 s (12 atoms, 128 k-points, spin-polarised, light settings) on 4 vCPUs, summing to 69 s.", "PBEsol single point (12 atoms, 128 k-points, spin-polarised, light settings): 6 s on 16 vCPUs (AMD EPYC).", "PBEsol relaxation (6 atoms, 256 k-points, 5 steps): 20 s on 4 vCPUs (Intel Xeon).", "PBEsol single point with band energies (6 atoms, 7×7×7 k-mesh, bands at 150 k-points): 26 s on 4 vCPUs (Intel Xeon).", "Together these used 9.3 vCPU-minutes."]}}